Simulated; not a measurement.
{"formula": "Zr2CrCo3", "space_group": "R-3m", "property": "magnetic ordering temperature, exchange couplings and magnons", "method": {"name": "r²SCAN linear response, with a classical Monte Carlo", "program": "The DFT code and UppASD 6.0.2"}, "notes": ["The spins are turned slightly, with all the electrons free to relax, and the energy is mapped on E = −Σ J e·e over pairs of unit vectors, so a positive J favours parallel spins.", "The Curie–Weiss temperature is much rougher than an ordering temperature, and can have the wrong sign where couplings compete.", "A coupling's neighbours are the number of such pairs that an atom of its first site has, on average.", "The remaining notes are on the crystal's structure and ground state.", "r²SCAN puts the magnetic metals Cr, Fe and Co too low in energy beside many of their compounds, so one that has been made can seem unstable, most of all where that element is among its competing phases.", "r²SCAN can give a metal moments that are too large, or that the real one lacks, and can choose the wrong order."], "caution": "Some of these results are doubtful; see the notes after them.", "structure": {"cell": {"a": 4.973, "c": 12.175}, "sites": [["Zr", "6c", 0, 0, 0.3748], ["Cr", "3a", 0, 0, 0], ["Co", "9d", 0.5, 0, 0.5]], "relaxed_in": "r²SCAN", "starting_structure": "a calculated one from the Alexandria database"}, "values": {"curie_temperature_K": 529, "mean_field_temperature_K": 768, "curie_weiss_temperature_K": 761, "model_keeps_the_order": true, "magnon_bandwidth_meV": 524, "spin_wave_stiffness_meV_Å2": 379, "exchange_stiffness_pJ_per_m": 8.7, "mean_spins_with_what_they_induce_μB": {"Cr": 1.93, "Co": 1.02}, "chief_couplings": [{"pair": "Cr–Co", "distance_Å": 2.49, "neighbours": 6, "J_meV": 24.1}, {"pair": "Co–Co", "distance_Å": 2.49, "neighbours": 4, "J_meV": 37.1}, {"pair": "Co–Co", "distance_Å": 4.31, "neighbours": 4, "J_meV": 3.0}, {"pair": "Co–Co", "distance_Å": 4.31, "neighbours": 4, "J_meV": -0.3}, {"pair": "Co–Co", "distance_Å": 4.97, "neighbours": 2, "J_meV": 4.7}, {"pair": "Co–Co", "distance_Å": 4.97, "neighbours": 10, "J_meV": -1.2}, {"pair": "Co–Co", "distance_Å": 5.56, "neighbours": 8, "J_meV": -1.5}, {"pair": "Cr–Cr", "distance_Å": 4.97, "neighbours": 6, "J_meV": 16.4}, {"pair": "Cr–Cr", "distance_Å": 4.97, "neighbours": 6, "J_meV": -3.5}, {"pair": "Cr–Cr", "distance_Å": 7.03, "neighbours": 6, "J_meV": 4.2}]}, "ground_state": {"method": "r²SCAN", "program": "dft", "energy_above_hull_meV_per_atom": 107, "magnetic_order": "ferromagnetic"}, "notes_on_the_results": {"notes": ["In this calculation it is a metal. The moment on Zr (0.54 μB) counts as induced, and not as a spin. Induced moments are by Hirshfeld's partitioning.", "All of one atom's couplings add up to: Cr +244, Co +176 meV. The model fades them out between 12 and 24 Å, and each sum is of the faded ones, though the chief couplings are given whole.", "In the model this order is stable against every small turn, so no spiral, canting or other order lies lower.", "Pairs with the small moments of Co carry 87% of the couplings. Such moments change their size as they turn, which the model leaves out, so the temperatures are rough.", "The magnons are from linear spin-wave theory without anisotropy. The higher magnons would be broadened by the electrons' spin flips.", "The response is on a k-mesh of 1,024 points, with a smearing of 0.1 eV.", "A metal's distant couplings converge slowly. In our test on 142 metals of up to 16 atoms, by the force theorem, a k-mesh 1.5 times as fine, with the couplings faded out by 36 Å, changed the mean-field temperature by a median 1%. It changed those stiffnesses and magnon speeds that we would give as values by a median 3%, and one in ten by over 14%, and it reversed the order's stability against small turns in 9 of the metals."]}, "run_times": {"this_property": ["r²SCAN single point (6 atoms, 6×6×6 k-mesh, spin-polarised, light settings): 9 s on 4 vCPUs (Intel Xeon).", "r²SCAN single point with exchange couplings (6 atoms, 1,024 k-points, spin-polarised): 9.3 min on 4 vCPUs (Intel Xeon).", "UppASD, classical Heisenberg Monte Carlo temperature scan with the model's ground state and spin waves (4 spins and 5,416 couplings per cell, supercells of some thousands of spins): 8.7 min on 4 vCPUs (Intel Xeon).", "Together these used 73 vCPU-minutes."]}}